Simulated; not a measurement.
{"formula": "AgGaTeSe", "space_group": "Cc", "property": "point defect", "of": {"defect": "F on Se's site"}, "method": {"name": "HSE06 supercell at one k-point, with the atoms held where r²SCAN+rVV10 left them after a search in PBEsol, and corrected for its size", "program": "VASP 6.6.1, with our DFT code for the band gap and the permittivities, and pydefect 0.10.1 for the correction", "known_error": "Twenty donors' levels were 0.13 eV from measured ones on average, but the eight deeper than 0.1 eV were 0.3 off and the worst 1.2."}, "notes": ["Charges from +1 to −1 were calculated, in a supercell of 48 atoms whose images lie 11.2 Å apart. There, at one mean-value k-point, away from Γ, VASP relaxed eleven defect structures with PBEsol, and then, with r²SCAN+rVV10, the best at each charge that the defect held. A relaxation stops, often at its first step in the second functional, once it is predicted to gain under 4 meV more in the first or 8 meV in the second, and that gain is counted. One that runs out of steps may have up to 50 meV left. The size correction (after Kumagai and Oba) uses a static permittivity of 11.2 to 11.7 by axis.", "Only the nearest neighbours are listed, so longer bonds may be left out.", "The remaining notes are on the crystal's structure and ground state.", "r²SCAN+rVV10 puts Cu's and Ag's filled d levels too high, so such a compound's gap is typically 0.6 to 1.1 eV too narrow, and can close."], "values": {"host_band_gap_eV": 1.29, "stable_charges": [1, -1], "transition_levels": [{"charges": "+1/-1", "above_valence_band_eV": 0.91, "below_conduction_band_eV": 0.38}]}, "structure": {"cell": {"a": 8.706, "b": 8.704, "c": 7.113, "beta": 126.12}, "sites": [["Ag", "4a", 0, 0.135, 0], ["Ga", "4a", 0.0229, 0.3848, 0.4991], ["Te", "4a", 0.152, 0.1351, 0.7505], ["Se", "4a", 0.1268, 0.3899, 0.2485]], "relaxed_in": "r²SCAN+rVV10", "starting_structure": "a calculated one from the Open Quantum Materials Database"}, "ground_state": {"method": "r²SCAN+rVV10", "program": "our DFT code", "energy_above_hull_meV_per_atom": 12, "magnetic_order": "none"}, "notes_on_the_results": {"notes": ["VASP then ran HSE06 on four of the defect's structures and on the perfect cell, with the atoms held. Those are the states that were stable in r²SCAN or might become so, and the hybrid hasn't tested any other charge. The valence-band top is the perfect cell's highest level, moved by r²SCAN's step from its k-point to the true top, and the gap of 1.3 eV is HSE06's by our DFT code. These values leave out spin–orbit coupling, which narrows the ground state's gap by 0.09 eV.", "As the Fermi level rises through the gap, the defect's charge goes from +1 to −1. (+1/−1) lies 0.91 eV above the valence-band top and 0.38 eV below the conduction-band bottom. It takes more than one electron at once (negative U), and there the charge 0 lies 0.36 eV higher.", "Counting from the valence-band top, the study from r²SCAN+rVV10's energies, in the same gap, has (+1/−1) at 0.73 eV.", "At a charge of +1, it has 2 Ga at 2.00 Å, where Se had 2 Ga at 2.43 Å and 2 Ag at 2.64 Å (of which 2 Ag are now 3.97 to 4.05 Å away), and lies 0.9 Å off the site, and 2 Ag atoms have moved 0.7 Å away from the defect's site. At a charge of −1, it has 1 Ga at 1.84 Å and 1 Ag at 2.76 Å, where Se had 2 Ga at 2.43 Å and 2 Ag at 2.64 Å (of which 1 Ag is now 2.85 Å away and 1 Ga is now 2.77 Å away), and lies 1.1 Å off the site, and one Ga atom has moved 0.9 Å towards the defect's site."]}, "run_times": {"this_property": ["Our DFT code, r²SCAN single point, 2 runs (8 atoms): 15 s (48 k-points) and 31 s (180 k-points) on 4 vCPUs (AMD EPYC).", "Our DFT code, r²SCAN single point with band energies (8 atoms, 5×5×5 k-mesh, bands at 171 k-points): 18 s on 16 vCPUs (AMD EPYC).", "Our DFT code, r²SCAN single point with band energies, 2 runs (8 atoms): 15 s (80 k-points, bands at 4 k-points) and 20 s (5×5×5 k-mesh, bands at 5 k-points) on 4 vCPUs (AMD EPYC).", "Our DFT code, HSE06 single point with band energies (8 atoms, 75 k-points, bands at 1 k-point): 1.8 min on 16 vCPUs (AMD EPYC).", "Our DFT code, HSE06 single point (8 atoms, 75 k-points): 94 s on 16 vCPUs (AMD EPYC).", "Our DFT code, r²SCAN DFPT Γ-point phonons, permittivity and Born charges with their ground state (8 atoms, 5×5×5 k-mesh, 294-point k-mesh for the density and further k-points of its own for the field's response): 3.2 min on 16 vCPUs (AMD EPYC).", "pydefect, finite-size charge corrections, 15 runs: 2 to 3 s each on 4 vCPUs (AMD EPYC), summing to 34 s.", "Its runs, timed or not, include those on the perfect crystal, and the semilocal search for the defect's structures."]}}